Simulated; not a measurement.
{"formula": "Sc2Co2Sn2C", "space_group": "C2/m", "property": "orbital make-up of the electronic states", "method": {"name": "r²SCAN, with Löwdin's projections of the states", "program": "our DFT code", "known_error": "In our tests on 61 crystals, our DFT code and VASP agreed within 0.05 eV on a centre and 1 point on a share nine times in ten, but another choice of orbitals often changes a share by 10 to 60% of itself, and typically moves a centre by 0.1 eV, or by 0.3 for an early metal's d and 0.7 for a metal's p."}, "notes": ["Our DFT code projects the states on free atoms' orbitals, made orthogonal by Löwdin's method, and our own script averages over energy, so counts and shares are approximate.", "A shell's centre is the mean energy of the middle 80% of its filled states, over all its element's atoms, and its marks are the means around their 10% and 90% points. Its count includes its share of the bonds, so a formally empty shell has one too.", "Energies are from the Fermi level, and states are counted down to −12 eV, or −17 for Sc 3d, Sn 5s, Sn 5p and C 2p. A shell may have gaps between its marks, so its centre is a mean and needn't be a level. Weight in a distant band can pull a mark far out, and the centre too.", "Densities of states are of both spins, and are converged to about 5%, except beside narrow peaks and in dips. Those at the Fermi level are averaged over about 0.1 eV, so beside a steep edge they take in its tail.", "The rest of the states lies in shells that aren't named, such as most elements' outer s, or in no orbital, as between the atoms. Most metals' empty p shells aren't projected on, so their neighbours' counts and shares take in part of that weight.", "The d shell of Sc is wide enough to take in part of the neighbours' states, so its weight in the filled states and at the Fermi level can be too high.", "These states are calculated without spin–orbit coupling, which would split Sn 5p.", "The remaining notes are on the crystal's structure and ground state.", "r²SCAN puts the magnetic metals Cr, Fe and Co too low in energy beside many of their compounds, so one that has been made can seem unstable, most of all where that element is among its competing phases. r²SCAN puts grey tin, the reference for Sn, about 0.1 eV per atom too far below white tin, the metal (against the real difference in Mehl et al., arXiv:2010.07168). So a metal's formation energy can be about 0.1 eV too high for each Sn atom, as our fit to measured intermetallics also finds, with a wide scatter. That changes its energy above the hull only where elemental Sn is a competing phase.", "r²SCAN can give a metal moments that are too large, or that the real one lacks, and can choose the wrong order."], "structure": {"cell": {"a": 10.921, "b": 3.561, "c": 7.174, "beta": 123.3}, "sites": [["Sc", "4i", 0.4588, 0, 0.7553], ["Co", "4i", 0.1773, 0, 0.0448], ["Sn", "4i", 0.1609, 0, 0.6696], ["C", "2a", 0, 0, 0]], "relaxed_in": "r²SCAN", "starting_structure": "a calculated one from the Alexandria database"}, "values": {"filled_shells": {"Sc 3d": {"electrons_per_atom": 1.9, "centre_eV": -2.42, "lower_mark_eV": null, "upper_mark_eV": -0.3}, "Co 3d": {"electrons_per_atom": 7.9, "centre_eV": -2.14, "lower_mark_eV": -4.4, "upper_mark_eV": -0.6}, "Sn 5s": {"electrons_per_atom": 1.4, "centre_eV": -7.99, "lower_mark_eV": -9.8, "upper_mark_eV": -3.5}, "Sn 5p": {"electrons_per_atom": 3.0, "centre_eV": -3.18, "lower_mark_eV": -6.2, "upper_mark_eV": -1.0}, "C 2p": {"electrons_per_atom": 3.4, "centre_eV": -4.27, "lower_mark_eV": -5.3, "upper_mark_eV": -1.6}}, "states_at_the_fermi_level_per_eV_per_atom": 0.62, "mean_states_per_eV_per_atom_in_ranges_from_the_fermi_level": {"−1.5 to 0 eV": 0.76, "−0.3 to 0 eV": 0.56, "0 to 0.3 eV": 0.6, "0 to 1.5 eV": 0.63}, "shares_at_the_fermi_level_percent": {"Co 3d": 45, "Sc 3d": 30, "Sn 5p": 13, "C 2p": 6, "Sn 5s": 1, "the rest": 4}, "states_at_the_fermi_level_per_eV_per_atom_of_its_element": {"Sc 3d": 0.64, "Co 3d": 0.98, "Sn 5s": 0.029, "Sn 5p": 0.28, "C 2p": 0.26}}, "ground_state": {"method": "r²SCAN", "program": "our DFT code", "energy_above_hull_meV_per_atom": 105, "magnetic_order": "antiferromagnetic"}, "notes_on_the_results": {"notes": ["Part of Sc 3d lies far down, among the s bands, which pull its lower mark down to −7.1 eV, so that isn't given as a value.", "Within 1.5 eV of the Fermi level the density of states, per eV and atom and averaged over about 0.1 eV, is highest (1.02) at −1.15 eV. Within 1.5 eV of the Fermi level it is lowest (0.38) at +1.25 eV."]}, "run_times": {"this_property": ["Our DFT code, r²SCAN single point with density of states (14 atoms, 400 k-points, 2,527-point k-mesh for the density of states, spin-polarised): 7.8 min on 16 vCPUs (Intel Xeon)."]}}